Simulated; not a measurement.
{"material": "C2/m TaSb₂(001) on Pm-3m YbIn(110)", "family": "joints between two conductors", "design": {"substrate": "YbIn", "film": "TaSb2", "fit": 1}, "method": "One abrupt interface between two stoichiometric slabs in vacuum, at 0 K, with the film strained to the substrate. Indices are on the axes of each space group's standard setting. Each crystal was relaxed beforehand in r²SCAN+rVV10 in VASP. The learned potential PET-MAD ranked its faces and endings, and with D3 chose the arrangement, and but for magnetic metals and some other magnets set the film's thinning and inner displacements and each slab's far face, which DFT holds as they are. r²SCAN+rVV10 in our DFT code (PAW, 480 eV, dipole correction) relaxed up to 6 Å on each side of the interface, and the same atoms of each slab alone, for up to three pairs of endings. The values are those of the pair with the highest work of separation less the cost of its two cuts, which is the potential's less what the bare slabs gain in DFT.", "check_against_measurements": {"summary": "The works were compared with published values for 30 pairs. The 6 pairs of solid elements, whose values rest on estimated surface energies, were 0.27 J/m² off (root mean square), but the 24 of a metal on a carbide, nitride or boride, mostly measured as liquid drops and then raised by 28% (the median by which the solid metals' calculated surface energies exceed their liquids' measured surface tensions), were 1.3 J/m² too high on average, and their differences hardly beat predicting none (1.15 against 1.26 J/m²). The work functions of 41 faces, nearly all of elements, were 0.31 eV off, and 0.11 eV too low on average. Works between other compounds, and the distance, are unchecked. About a fifth of the library was added after this comparison: most of its magnets, ordered alloys and semimetals, every crystal of over 24 atoms, and those with Pr, Nd or a noble gas.", "properties": {"work of separation": {"bar": "missed, with an error in a change of 1.18 J/m², against a bar of 0.45 and 1.44 for predicting no change", "least_change_taken_as_resolved": "1.45 J/m²"}, "contact potential": {"bar": "missed, with an error in a change of 0.41 eV, against a bar of 0.30 and 0.82 for predicting no change", "least_change_taken_as_resolved": "0.45 eV"}}}, "warnings": ["Nothing tests how far the two crystals would react in time, or whether this interface could be grown. Other faces, endings or oxygen contents can give very different values."], "caution": "Some of these results are doubtful; see the notes after them.", "substrate": {"formula": "YbIn", "space_group": "Pm-3m", "lattice_lengths_A": [3.741, 3.741, 3.741], "face": "(110)", "cells_in_the_ending": 1, "outer_planes_before_relaxing": "YbIn, YbIn at 2.6 Å", "on_the_relaxed_bare_face": "each element's outermost atom lies at a depth of 0.0 Å for Yb and 0.0 Å for In", "bare_work_function_eV": 3.69}, "film": {"formula": "TaSb2", "space_group": "C2/m", "lattice_lengths_A": [10.245, 3.672, 8.328], "face": "(001)", "cells_in_the_ending": 1, "outer_planes_before_relaxing": "Ta, Sb at 0.6 Å, Sb at 2.2 Å, Ta at 2.7 Å", "on_the_relaxed_bare_face": "each element's outermost atom lies at a depth of 0.0 Å for Sb and 0.1 Å for Ta", "note": "The lattice lengths are the unstrained crystal's, and the bare levels the strained film's.", "bare_work_function_eV": 3.8}, "fit": "2 cells of TaSb₂(001) on 2 of YbIn(110), with [010] along [001], in 39.6 Å² and 44 atoms; the film is strained by +3.3% and +1.9% in the plane and −2.1% along its normal", "values": {"work_of_separation_J_per_m2": 2.36, "shortest_distance_across_A": 2.8, "contact_potential_eV": 0.11}, "standard_errors": {}, "definitions": {"work_of_separation_J_per_m2": "The energy to part the interface into two relaxed slabs, with the film still strained.", "shortest_distance_across_A": "The shortest distance between an atom of the substrate and one of the film.", "contact_potential_eV": "The film's work function less the substrate's, on the bare faces that join."}, "search": ["the learned potential PET-MAD, with D3's dispersion, relaxed 30 placings of 3 pairs of endings, and has a work of separation of 2.28 J/m² for this one", "YbIn ends, before relaxing and in one cell of its face, in YbIn, YbIn at 2.6 Å", "TaSb₂ ends, before relaxing and in one cell of its face, in Ta, Sb at 0.6 Å, Sb at 2.2 Å, Ta at 2.7 Å", "the potential has no spin, and was given Ca in place of Yb"], "other_endings": ["in the same DFT with TaSb₂ ending in Sb, Ta at 2.0 Å, Sb at 2.5 Å, which ranks 0.28 J/m² behind: contact potential +1.00 eV and work of separation 1.89 J/m², with a bare work function of 4.69 eV for TaSb₂ and Sb–In nearest across (its joined cell's furthest atom, of Yb, moved 1.81 Å; less sure, for a rearranged joined cell and a rearranged bare slab)", "in the same DFT with TaSb₂ ending in Sb, Sb at 0.5 Å, Ta at 2.5 Å, which ranks 0.91 J/m² behind: contact potential +0.95 eV and work of separation 1.44 J/m², with a bare work function of 4.64 eV for TaSb₂ and Sb–In nearest across (its joined cell's furthest atom, of Yb, moved 0.50 Å)"], "bonding": "shortest distance across 2.80 Å (Ta–In, the film's atom first); contacts within 1.17 times their covalent radii and 0.7 Å of both atoms' shortest: Ta–In 7.6 per nm² at 2.80–3.01 Å, Sb–Yb 7.6 per nm² at 2.96–3.17 Å, Ta–Yb 5.1 per nm² at 3.49–3.64 Å", "structure": {"cell_A": [[3.741, 0.0, 0.0], [0.0, 10.581, 0.0], [0.0, 0.0, 40.32]], "symbols": "Yb In Yb In Yb In Yb In Yb In Yb In Yb In Yb In Yb In Yb In Sb Sb Ta Sb Sb Ta Sb Sb Ta Sb Sb Ta Sb Sb Ta Sb Sb Ta Sb Sb Ta Sb Sb Ta", "substrate_atoms": 20, "positions_from_the_learned_potential_A": [[3.74, 0.01, 7.29], [1.87, 2.65, 7.67], [3.74, 2.65, 10.35], [1.87, 0.0, 10.04], [0.0, 0.0, 12.97], [1.87, 2.65, 12.97], [3.74, 2.55, 15.78], [1.87, 10.48, 15.93], [3.73, 0.0, 18.77], [1.87, 2.83, 18.52], [3.74, 5.3, 7.29], [1.87, 7.94, 7.67], [3.74, 7.94, 10.35], [1.87, 5.29, 10.04], [0.0, 5.29, 12.97], [1.87, 7.94, 12.97], [0.0, 7.87, 15.5], [1.87, 5.2, 15.7], [0.01, 5.49, 18.36], [1.87, 8.1, 18.06], [1.84, 1.84, 33.03], [3.72, 10.23, 32.44], [1.85, 0.6, 30.41], [1.85, 8.17, 29.93], [3.72, 10.46, 28.32], [1.85, 2.18, 27.78], [1.85, 8.4, 25.82], [1.85, 0.61, 25.34], [3.72, 1.54, 23.35], [3.72, 9.11, 22.86], [1.85, 0.78, 21.23], [1.85, 8.26, 20.89], [3.71, 7.13, 33.03], [1.85, 4.94, 32.44], [3.72, 5.89, 30.41], [3.72, 2.87, 29.93], [1.85, 5.17, 28.32], [3.72, 7.47, 27.78], [3.72, 3.11, 25.82], [3.72, 5.9, 25.34], [1.85, 6.81, 23.39], [1.85, 3.84, 22.87], [3.72, 6.06, 21.29], [3.72, 3.05, 20.88]], "relaxed_positions_A": [[3.74, 0.01, 7.29], [1.87, 2.65, 7.67], [3.74, 2.65, 10.35], [1.87, 0.0, 10.04], [0.0, 0.0, 12.97], [1.87, 2.65, 12.97], [3.74, 2.54, 15.79], [1.87, 10.49, 15.9], [3.73, 0.01, 18.75], [1.86, 2.83, 18.46], [3.74, 5.3, 7.29], [1.87, 7.94, 7.67], [3.74, 7.94, 10.35], [1.87, 5.29, 10.04], [0.0, 5.29, 12.97], [1.87, 7.94, 12.97], [-0.0, 7.86, 15.49], [1.87, 5.18, 15.7], [-0.0, 5.48, 18.35], [1.87, 8.07, 18.04], [1.85, 1.82, 33.01], [3.73, 10.21, 32.42], [1.86, 0.59, 30.39], [1.85, 8.15, 29.91], [3.73, 10.44, 28.3], [1.86, 2.16, 27.76], [1.85, 8.38, 25.8], [1.85, 0.59, 25.32], [3.73, 1.55, 23.31], [3.72, 9.09, 22.82], [1.86, 0.78, 21.19], [1.85, 8.23, 20.83], [3.72, 7.11, 33.01], [1.85, 4.92, 32.42], [3.73, 5.88, 30.39], [3.72, 2.86, 29.91], [1.86, 5.15, 28.3], [3.73, 7.45, 27.76], [3.72, 3.09, 25.8], [3.73, 5.88, 25.32], [1.86, 6.83, 23.34], [1.86, 3.78, 22.83], [3.72, 6.06, 21.25], [3.73, 3.01, 20.81]], "largest_force_eV_per_A": 0.016}, "notes_on_the_results": {"warnings": ["TaSb₂ has few states at its Fermi level, which its faces, strain or doping can therefore move, and it's calculated without spin–orbit coupling."]}, "run_times": ["structure search with the learned potential PET-MAD and D3 (44 atoms): 76 s on 16 vCPUs (AMD EPYC).", "r²SCAN+rVV10 relaxation of a slab in our DFT code, 4 runs (20 to 44 atoms): 88 to 851 s each on 16 vCPUs (AMD EPYC, Intel Xeon).", "r²SCAN+rVV10 single point of a slab in our DFT code, 4 runs (20 to 44 atoms): 215 to 1,830 s each on 16 vCPUs (AMD EPYC).", "r²SCAN+rVV10 relaxation of a slab in our DFT code, 3 runs (24 atoms): 28 to 56 s each on 16 vCPUs (AMD EPYC, Intel Xeon).", "r²SCAN+rVV10 single point of a slab in our DFT code, 3 runs (24 atoms): 46 to 60 s each on 16 vCPUs (AMD EPYC)."]}